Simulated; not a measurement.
{"formula": "HgCo(SCN)4", "space_group": "I-4", "property": "lattice thermal conductivity", "of": {"temperature_K": 300}, "method": {"name": "the phonons' Boltzmann equation with three-phonon, four-phonon and isotope scattering but none by spins, and wave-like tunnelling between branches, on forces from r²SCAN", "program": "The DFT code, phono3py 4.13 and FourPhonon 1.3, with our own scripts for the force constants", "known_error": "In our tests near 300 K, some in PBEsol, crystals that were too anharmonic for this method or had imaginary modes came out at 0.3 to 4 times the measured value."}, "notes": ["The crystal is taken as perfectly ordered, and any mixing of its elements on one kind of site, as in a solid solution, would usually lower the conductivity, and greatly if their masses differ widely.", "The forces are those of the ferromagnetic state that was calculated, at 0 K. Heat that the spins carry is left out, and so is their scattering of phonons. That scattering would lower the lattice's part, above all where the spins are disordered. In our test at 300 K, MnF₂, MnO and MnTe, and NiO and Fe₂O₃ with a U, came out at 0.7 to 1.4 times their measured conductivities, but Cr₂O₃ at 3.4 times.", "Wavevectors q are in the reciprocal axes of the conventional cell.", "The values leave out spin–orbit coupling.", "The remaining notes are on the crystal's structure and ground state.", "r²SCAN can choose the wrong magnetic order, or give one to a crystal that really has none."], "caution": "Some of these results are doubtful; see the notes after them.", "values": {"conductivity_W_per_m_K": null}, "structure": {"cell": {"a": 11.1, "c": 4.589}, "sites": [["Hg", "2a", 0, 0, 0], ["Co", "2c", 0, 0.5, 0.25], ["C", "8g", 0.0742, 0.2777, 0.8883], ["N", "8g", 0.0451, 0.3632, 0.0183], ["S", "8g", 0.1179, 0.16, 0.7018]], "relaxed_in": "r²SCAN", "starting_structure": "a calculated one from the Materials Project"}, "ground_state": {"method": "r²SCAN", "program": "dft", "energy_above_hull_meV_per_atom": 293, "magnetic_order": "ferromagnetic", "kind_of_order_is_decided_in_this_method": false}, "notes_on_the_results": {"notes": ["The conductivity isn't settled, since the calculation gives its phonons a mean width of 28.7% of their frequencies, counting none as over 100%, which is too wide for the method, whose limit is 8%. That width may be the method's error, since the crystal has stiff bonds, with phonons up to 2192 cm⁻¹, and where such bonds swing, as in a molecular ion, this method can overstate four-phonon scattering. Without four-phonon scattering, whose calculated rates are unsure once they are so high, the mean width would be 4.7%. The fitted force constants give no imaginary phonon.", "The solution itself came to 0.68 W/(m K), as a mean over directions. That and the figures below may be far off, and count as no values. In our tests, crystals that were too anharmonic mostly came out at 0.4 to 0.9 times their measured conductivities, but CuI at 4 times. The force constants were fitted to the forces in 100 randomly displaced supercells, with Born charges found by perturbation theory with PBEsol+U, on the crystal as relaxed in that, with a U of 3.32 eV on Co.", "By direction, the solution came to 0.75 W/(m K) in the plane of a and b, and 0.55 along c.", "The heat capacity is 1.53 MJ/(m³ K). In displacements as large as classical thermal motion's, the cubic forces are 17% of the harmonic ones. The strongest bonds set that figure, which says little of a loosely held atom. Over all the modes, most of which carry little heat, the phonons' widths are on average 28.7% of their frequencies, and would be 4.7% without four-phonon scattering. Four-phonon collisions make 68% of the scattering of those that carry the heat.", "Half of the heat is carried by phonons below 22 cm⁻¹, and nine tenths below 52, in a spectrum that reaches 2192 and whose widest gap runs from 836 to 2157. Half is carried by free paths of over 3.9 nm, in modes that hold 0.56% of the heat capacity. Half is carried by phonons that are faster than 1.2 km/s, and half by those that live longer than 3.1 ps. These medians follow whichever modes still carry the heat, so more scattering can raise them.", "By frequency, in steps of 20 cm⁻¹ from zero, the shares of the heat are 41, 43, 9, 2, 0 and 1%, with 5% above 120. By branch, counted from the lowest at each wavevector, the first 6 carry 17, 20, 42, 9, 3 and 2%, and the other 36 together 7%.", "These are the 8 modes with the largest shares of the heat on this mesh of 550 wavevectors, each with its number of equivalent wavevectors, its frequency, speed and lifetime, and their joint share: branch 3 at q = (1/5, 0, 0), ×4, 18 cm⁻¹, 2.8 km/s, 9.9 ps, 12.6%; branch 3 at q = (1/5, 0, 1/11), ×8, 21 cm⁻¹, 2.2 km/s, 4.5 ps, 6.7%; branch 3 at q = (1/5, 1/5, 0), ×4, 22 cm⁻¹, 2.4 km/s, 5.7 ps, 4.6%; branch 3 at q = (0, 0, 1/11), ×2, 10 cm⁻¹, 1.5 km/s, 18 ps, 3.5%; branch 3 at q = (1/5, 1/5, 1/11), ×8, 24 cm⁻¹, 1.9 km/s, 3.3 ps, 3.2%; branch 2 at q = (1/5, 0, 1/11), ×8, 11 cm⁻¹, 1.2 km/s, 7.0 ps, 2.9%; branch 2 at q = (1/5, 0, 0), ×4, 8 cm⁻¹, 1.3 km/s, 10 ps, 2.8%; branch 1 at q = (1/5, 0, 1/11), ×8, 9 cm⁻¹, 1.0 km/s, 8.6 ps, 2.7%. The modes nearest Γ also stand for the longer waves that the mesh misses, so their shares, and those of the lowest frequencies, depend on the mesh. The four-phonon rates are sampled at random, so the lifetime and share of a mode that is scattered mostly that way can be far off.", "It would be 49% higher without four-phonon scattering, the same with one isotope of each element, and the same by relaxation times. Tunnelling between modes gives 83% of it, or 0.56 W/(m K), which is left out of the shares of the heat above. Our own correction for the longest sound waves, which phono3py's mesh samples poorly, gives 3% of the conductivity. In grains of 100 nm, whose walls scatter every phonon, it is 0.67 W/(m K), or 99% as much. That includes 0.56 W/(m K) of tunnelling, which was calculated again with the walls' scattering added to the modes' widths. Of the heat in those grains, tunnelling aside, half is carried below 22 cm⁻¹ and nine tenths below 54, and the lowest three branches carry 76%. With tunnelling, the conductivity within such a grain is 0.73 W/(m K) along a, 0.73 along b and 0.55 along c. Tunnelling isn't calculated again for the mean values without four-phonon scattering and with one isotope of each element, but is held at 0.56 W/(m K).", "By the fitted force constants, the lowest optical mode at Γ is 31 cm⁻¹, moving the atoms mostly along c, with 51% of its kinetic energy on Hg, 16% on Co, 14% on S and 13% on N; and the lowest mode of the waves that double the cell, at q = (1/2, 1/2, 0), is 18 cm⁻¹, moving the atoms mostly along c, with 83% of its kinetic energy on Hg and 14% on S. Under 40 cm⁻¹ the fit can be off by tens of cm⁻¹, and can hide a weak instability. A mode can be low because its atoms are heavy, so these shares needn't show which atom is held most loosely.", "At 300 K its phonons are strongly damped. Heat then also shifts their frequencies, which is left out, and can change the value by a third or more. The widths and the four-phonon share may be too high, and the conductivity too low, since the crystal has stiff bonds, with phonons up to 2192 cm⁻¹, and where such bonds swing, as in a molecular ion, this method can overstate four-phonon scattering.", "A separate calculation of its harmonic spectrum, by frozen waves, found no imaginary mode at its own wavevectors.", "The remaining notes are on the crystal's structure and ground state.", "The magnetic order is undecided, since the lowest states are too close to rank with confidence.", "The gap depends on the order: in r²SCAN and on the same k-points, another state, with opposed spins and no net moment, has a gap that is 0.13 eV wider.", "Without a U, the gap in r²SCAN of a compound with moments on an open d shell can be several times too narrow."]}, "run_times": {"this_property": ["Drawing of randomly displaced supercells: 2 s on 4 vCPUs (AMD EPYC).", "r²SCAN single point, 104 runs (spin-polarised): from 13 s (70 atoms, 4 k-points) to 2.8 min (70 atoms, 18 k-points) on 16 vCPUs, summing to 59 min.", "PBEsol+U single point, 5 runs (14 atoms, spin-polarised): from 10 s (45 k-points) to 55 s (160 k-points) on 4 vCPUs (Intel Xeon), summing to 1.8 min.", "PBEsol+U search for the lowest filling of the orbitals, 2 runs (14 atoms, spin-polarised, light settings): 14 s (3×3×3 k-mesh) and 23 s (24 k-points) on 4 vCPUs (Intel Xeon).", "PBEsol+U relaxation (14 atoms, 45 k-points, spin-polarised, 8 steps): 46 s on 4 vCPUs (Intel Xeon).", "PBEsol+U single point with band energies, 3 runs (14 atoms, 160 k-points, spin-polarised): from 17 s (bands at 30 k-points) to 20 s (bands at 45 k-points) on 16 vCPUs (Intel Xeon), summing to 55 s.", "PBEsol+U DFPT permittivity and Born charges with their ground state (14 atoms, 48 k-points, further k-points of its own for the field's response, spin-polarised): 63 s on 16 vCPUs (Intel Xeon).", "phono3py and FourPhonon, phonon Boltzmann transport with three-phonon scattering and randomly sampled four-phonon processes, after a fit of force constants to given forces (14 atoms, 550 three-phonon q-points): 3.9 min on 16 vCPUs (AMD EPYC).", "Together these used 17 vCPU-hours."]}}